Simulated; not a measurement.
{"formula": "C20H28N4NiO14", "space_group": "P-1", "property": "orbital make-up of the electronic states", "method": {"name": "r²SCAN+rVV10, with Löwdin's projections of the states", "program": "our DFT code", "known_error": "In our tests on 61 crystals, our DFT code and VASP agreed within 0.05 eV on a centre and 1 point on a share nine times in ten, but another choice of orbitals often changes a share by 10 to 60% of itself, and typically moves a centre by 0.1 eV, or by 0.3 for an early metal's d and 0.7 for a metal's p."}, "notes": ["Our DFT code projects the states on free atoms' orbitals, made orthogonal by Löwdin's method, and our own script averages over energy, so counts and shares are approximate.", "A shell's centre is the mean energy of the middle 80% of its filled states, over all its element's atoms, and its marks are the means around their 10% and 90% points. Its count includes its share of the bonds, so a formally empty shell has one too.", "Energies are from the valence-band top, and states are counted down to −12 eV. A shell may have gaps between its marks, so its centre is a mean and needn't be a level. Weight in a distant band can pull a mark far out, and the centre too.", "The shares of the highest filled and the lowest empty state are means over any states that are degenerate with them. Those within 0.3 eV can differ, since a flatter band nearby can outweigh that state.", "The rest of the states lies in shells that aren't named, such as most elements' outer s, or in no orbital, as between the atoms. Most metals' empty p shells aren't projected on, so their neighbours' counts and shares take in part of that weight.", "The remaining notes are on the crystal's structure and ground state.", "Without a U, the gap in r²SCAN+rVV10 of a compound with moments on an open d shell can be several times too narrow.", "r²SCAN+rVV10 can choose the wrong magnetic order, or give one to a crystal that really has none."], "caution": "Some of these results are doubtful; see the notes after them.", "structure": {"cell": {"a": 7.003, "b": 9.157, "c": 10.55, "alpha": 114.84, "beta": 106.99, "gamma": 93.77}, "sites": [["N", "2i", 0.1223, 0.5096, 0.2277], ["N", "2i", 0.2655, 1.0039, 0.5168], ["H", "2i", 0.0625, 0.9101, 0.7702], ["H", "2i", 0.0653, 0.4629, 0.3895], ["H", "2i", 0.1057, 0.3868, 0.159], ["H", "2i", 0.1423, 0.7604, 0.5719], ["H", "2i", 0.1645, 0.1944, 0.2933], ["H", "2i", 0.185, 0.5714, 0.074], ["H", "2i", 0.2636, 0.0435, 0.6224], ["H", "2i", 0.2619, 0.8705, 0.2366], ["H", "2i", 0.2415, 0.3449, 0.746], ["H", "2i", 0.3202, 0.0853, 0.4869], ["H", "2i", 0.3238, 0.8775, 0.9841], ["H", "2i", 0.3932, 0.0482, 0.1203], ["H", "2i", 0.3906, 0.3598, 0.5244], ["H", "2i", 0.4824, 0.3074, 0.4007], ["Ni", "1a", 0, 0, 0], ["C", "2i", 0.1073, 0.5601, 0.3638], ["C", "2i", 0.147, 0.7237, 0.4612], ["C", "2i", 0.1763, 0.621, 0.1844], ["C", "2i", 0.2114, 0.8438, 0.4216], ["C", "2i", 0.2195, 0.786, 0.2762], ["C", "2i", 0.2383, 0.1914, 0.9108], ["C", "2i", 0.3565, 0.4127, 0.857], ["C", "2i", 0.3839, 0.3465, 0.9564], ["C", "2i", 0.4298, 0.6407, 0.7932], ["C", "2i", 0.4695, 0.5667, 0.8993], ["O", "2i", 0.0286, 0.1638, 0.2143], ["O", "2i", 0.1447, 0.1993, 0.9992], ["O", "2i", 0.2117, 0.0693, 0.7888], ["O", "2i", 0.2843, 0.948, 0.0692], ["O", "2i", 0.3877, 0.2624, 0.4345], ["O", "2i", 0.4069, 0.5509, 0.6591], ["O", "2i", 0.4204, 0.7905, 0.846]], "relaxed_in": "r²SCAN+rVV10", "starting_structure": "a measured one from the Crystallography Open Database"}, "values": {"filled_shells": {"N 2p": {"electrons_per_atom": 3.8, "centre_eV": -6.3, "lower_mark_eV": -10.7, "upper_mark_eV": -1.0}, "H 1s": {"electrons_per_atom": 0.5, "centre_eV": -7.24, "lower_mark_eV": -10.3, "upper_mark_eV": -4.4}, "Ni 3d": {"electrons_per_atom": 8.2, "centre_eV": -1.04, "lower_mark_eV": -4.1, "upper_mark_eV": -0.1}, "C 2p": {"electrons_per_atom": 2.5, "centre_eV": -5.61, "lower_mark_eV": -10.0, "upper_mark_eV": -1.7}, "O 2p": {"electrons_per_atom": 4.9, "centre_eV": -4.09, "lower_mark_eV": -8.0, "upper_mark_eV": -1.3}}, "shares_within_0.3_eV_of_the_valence_band_top_percent": {"Ni 3d": 74, "O 2p": 21, "C 2p": 3, "the rest": 1}, "shares_within_0.3_eV_of_the_conduction_band_bottom_percent": {"C 2p": 75, "O 2p": 18, "Ni 3d": 2, "N 2p": 1, "H 1s": 1, "the rest": 4}, "shares_of_the_highest_filled_state_percent": {"O 2p": 47, "Ni 3d": 39, "C 2p": 11, "the rest": 3}, "shares_of_the_lowest_empty_state_percent": {"C 2p": 72, "O 2p": 16, "Ni 3d": 6, "N 2p": 1, "the rest": 4}, "other_spins_edge_below_the_valence_band_top_eV": 0.05, "other_spins_edge_above_the_conduction_band_bottom_eV": 0.03, "top_and_bottom_have_opposite_spins": true}, "ground_state": {"method": "r²SCAN+rVV10", "program": "our DFT code", "energy_above_hull_meV_per_atom": 121, "magnetic_order": "ferromagnetic", "kind_of_order_is_decided_in_this_method": false}, "notes_on_the_results": {"notes": ["What a shell has below the lowest energy that is counted, as in the 2s bands of N, O and F, is left out, so its count can be short. That limit may run through a band here, so the marks and centres of N 2p and H 1s may depend on it.", "The remaining notes are on the crystal's structure and ground state.", "Its volume ends 5% smaller than in the measured structure from which it began. The calculation leaves out thermal and zero-point expansion.", "The magnetic order is undecided, since the lowest states are too close to rank with confidence. The spins lie 7.0 Å or more apart and hardly couple, so they would be paramagnetic at all but the lowest temperatures.", "The gap depends on the order: in r²SCAN+rVV10 and on the same k-points, another state, with opposed spins and no net moment, has a gap that is 0.08 eV wider."]}, "run_times": {"this_property": ["Our DFT code, r²SCAN+rVV10 single point with density of states (67 atoms, 36 k-points, 441-point k-mesh for the density of states, spin-polarised): 6.2 min on 16 vCPUs (AMD EPYC)."]}}